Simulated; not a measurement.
{"formula": "Y6SbAs2S3", "space_group": "C2/m", "property": "relaxed structure and formation energy", "method": {"name": "r²SCAN", "program": "dft", "known_error": "On compounds other than oxides and halides in our tests, it missed measured formation enthalpies by 0.06 eV per atom and volumes by 1.6% on average. Its competing phases and elements may have used any of our builds. Put on one zero, their energies agreed within 0.13 meV per atom in nine of ten, but about one magnetic run in fifty ended in another state."}, "notes": ["A learned potential took the relaxation's first steps, and DFT finished it. No distortion of lower symmetry was looked for, except any that an order of spins or orbitals brings, so the crystal may be unstable against one.", "The values with spin–orbit coupling rest on a further run, with no atom moved. All the others leave it out.", "The hull is built from a list of measured and predicted phases of these elements, in the same method. Most of those were relaxed by a learned potential and then loosely by DFT, which in a few left the potential's cell as it was.", "In our tests the cohesive energies of 22 transition metals missed by 0.4 eV per atom on average, and a compound carries its elements' errors in proportion.", "The states at the Fermi level are averaged over about 0.1 eV.", "A label such as Y1 counts that element's sites, in the structure's order.", "Our list of phases has no other structure of this formula, so none was compared."], "structure": {"cell": {"a": 17.694, "b": 4.07, "c": 8.128, "beta": 102.88}, "sites": [["Y", "4i", 0.1673, 0, 0.5826], ["Y", "4i", 0.1727, 0, 0.0891], ["Y", "4i", 0.4994, 0, 0.732], ["Sb", "2a", 0, 0, 0], ["As", "4i", 0.3327, 0, 0.6658], ["S", "2c", 0, 0, 0.5], ["S", "4i", 0.3344, 0, 0.1674]], "relaxed_in": "r²SCAN", "before_relaxation": {"source": "a calculated one from the Alexandria database", "space_group": "C2/m", "cell": {"a": 17.75, "b": 4.077, "c": 8.145, "beta": 102.94}, "sites": [["Y", "4i", 0.1674, 0, 0.583], ["Y", "4i", 0.1733, 0, 0.0882], ["Y", "4i", 0.4997, 0, 0.7314], ["Sb", "2a", 0, 0, 0], ["As", "4i", 0.333, 0, 0.6664], ["S", "2c", 0, 0, 0.5], ["S", "4i", 0.3346, 0, 0.1679]]}}, "values": {"formation_energy_eV_per_atom": -1.963, "energy_above_hull_meV_per_atom": 31, "cohesive_energy_eV_per_atom": 5.45, "band_gap_eV": 0.0, "states_at_fermi_level_per_eV_per_atom": 0.33, "unenhanced_sommerfeld_coefficient_mJ_per_K2_per_mol_of_atoms": 0.78, "density_g_per_cm3": 5.25, "volume_Å3_per_atom": 23.77, "magnetic_order": "none", "formation_energy_with_spin_orbit_eV_per_atom": -1.964, "band_gap_with_spin_orbit_eV": 0.0, "states_at_fermi_level_with_spin_orbit_per_eV_per_atom": 0.33, "dimensions_of_bonding": 3, "is_polar": false, "nearest_neighbours_Å": {"Y–S": 2.78, "Y–As": 2.85, "Y–Sb": 2.98}, "neighbours": {"Y1": "3 As (1 at 2.85 and 2 at 2.87 Å) and 3 S (2 at 2.88 and 1 at 2.89 Å) [YAs₃S₃ octahedron]", "Y2": "3 S (1 at 2.79 and 2 at 2.90 Å), 2 As at 2.86 Å and 1 Sb at 2.98 Å", "Y3": "3 S (2 at 2.78 and 1 at 2.87 Å), 1 As at 2.88 Å and 2 Sb at 2.98 Å [YS₃As, with angles of 92, 94 and 174°]", "Sb": "6 Y at 2.98 Å [octahedron, angles 86 to 94°]", "As": "6 Y at 2.85 to 2.88 Å", "S1": "6 Y (4 at 2.78 and 2 at 2.89 Å)", "S2": "6 Y at 2.79 to 2.90 Å"}, "shortest_distances_of_other_pairs_Å": {"Y–Y": 3.78}, "lowest_mixture_of_other_formulas": [{"formula": "Y3AsS2", "space_group": "Immm", "share_of_atoms": 0.667, "formation_energy_eV_per_atom": -2.14, "structure_is_from": "Alexandria"}, {"formula": "YSb", "space_group": "Fm-3m", "share_of_atoms": 0.167, "formation_energy_eV_per_atom": -1.399, "structure_is_from": "the Materials Project"}, {"formula": "Y3As2S", "space_group": "Immm", "share_of_atoms": 0.167, "formation_energy_eV_per_atom": -2.009, "structure_is_from": "Alexandria"}], "energy_above_that_mixture_meV_per_atom": 31}, "notes_on_the_results": {"notes": ["Through its 3 As and 3 S, Y1 shares edges with 12 Y, and corners with 6 Y (Y–As/S–Y 177 to 180°). Through its 2 As and 3 S, Y2 shares edges with 8 Y, and corners with 9 Y (Y–As/S–Y 94 to 178°). Through its 1 As and 3 S, Y3 shares edges with 5 Y, and corners with 10 Y (Y–S/As–Y 94 to 180°). That count leaves out Sb.", "The formation energy is relative to hcp Y (ferromagnetic in r²SCAN, unlike the real metal; the moments lower that metal by about 40 meV per Y atom), rhombohedral Sb, black As (not its usual form) and orthorhombic S₈.", "No lower state came from starting with parallel spins."]}, "run_times": {"relaxation_and_ground_state": ["The learned potential PET-MAD, first guess at the structure, which DFT may not use (12 atoms): 11 s on 4 vCPUs (Intel Xeon).", "r²SCAN single point, 2 runs (12 atoms): 13 s (135 k-points, light settings) and 18 s (36 k-points, spin-polarised) on 4 vCPUs (AMD EPYC).", "r²SCAN single point, 3 runs (12 atoms): from 10 s (135 k-points, spin-polarised, light settings) to 13 s (288 k-points) on 16 vCPUs (AMD EPYC), summing to 33 s.", "r²SCAN relaxation (12 atoms, 162 k-points, 4 steps): 12 s on 16 vCPUs (AMD EPYC).", "r²SCAN single point with band energies (12 atoms, 160 k-points, bands at 225 k-points): 17 s on 16 vCPUs (AMD EPYC).", "r²SCAN single point with density of states (12 atoms, 80 k-points, 640-point k-mesh for the density of states): 20 s on 16 vCPUs (AMD EPYC).", "r²SCAN+SOC single point with density of states (12 atoms, 80 k-points, 640-point k-mesh for the density of states): 51 s on 16 vCPUs (AMD EPYC).", "Together these used 38 vCPU-minutes."]}}